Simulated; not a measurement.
{"formula": "NbV2Se2S4", "space_group": "P3m1", "property": "Bader charges", "method": {"name": "r²SCAN+rVV10, with Bader's analysis of the density", "program": "our DFT code", "known_error": "In our tests on over 100 crystals, our DFT code's and VASP's mean charges of an element differed by 0.01 e in the median, and by about 0.3 e at most, in perchlorates, where our DFT code's match a calculation with all the electrons."}, "notes": ["A Bader charge is not an oxidation state: in a salt it's usually smaller, and in an alloy it also counts how the atoms share the space.", "Our own script averages the atoms' charges, and gives any maximum of the density on a bond between two like atoms of a non-metal or metalloid to those atoms.", "Electrons between the atoms, as in an electride, count as an atom's unless the density has a maximum there.", "The remaining notes are on the crystal's structure and ground state.", "Without a U, r²SCAN+rVV10 can turn an insulating sulfide or selenide with moments into a metal, as r²SCAN did GaV₄S₈ in our tests, though most such metals had no gap in HSE06 either.", "r²SCAN+rVV10 can give a metal moments that are too large, or that the real one lacks, and can choose the wrong order."], "caution": "The crystal's structure or ground state is in some doubt; see the notes after the results.", "values": {"mean_charges_e": {"Nb": 1.45, "V": 1.54, "Se": -0.71, "S": -0.78}, "mean_basin_volumes_Å3": {"Nb": 13.2, "V": 9.2, "Se": 25.7, "S": 23.9}}, "structure": {"cell": {"a": 3.285, "c": 19.127}, "sites": [["Nb", "1a", 0, 0, 0], ["V", "1a", 0, 0, 0.3572], ["V", "1b", "1/3", "2/3", 0.6706], ["Se", "1b", "1/3", "2/3", 0.0907], ["Se", "1b", "1/3", "2/3", 0.9094], ["S", "1a", 0, 0, 0.5946], ["S", "1a", 0, 0, 0.7466], ["S", "1b", "1/3", "2/3", 0.2812], ["S", "1b", "1/3", "2/3", 0.4334]], "relaxed_in": "r²SCAN+rVV10", "starting_structure": "a calculated one from the Alexandria database"}, "ground_state": {"method": "r²SCAN+rVV10", "program": "our DFT code", "energy_above_hull_meV_per_atom": 115, "magnetic_order": "ferrimagnetic", "kind_of_order_is_decided_in_this_method": false}, "notes_on_the_results": {"notes": ["The remaining notes are on the crystal's structure and ground state.", "The magnetic order is undecided, since the lowest states are too close to rank with confidence."]}, "run_times": {"this_property": ["Our DFT code, r²SCAN+rVV10 single point with Bader charges (9 atoms, 900 k-points, spin-polarised): 2.0 min on 16 vCPUs (Intel Xeon)."]}}